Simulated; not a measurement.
{"formula": "Ba2YGaTe5", "space_group": "Cmc2_1", "property": "point defect", "of": {"defect": "Ba on Y's site"}, "method": {"name": "r²SCAN+rVV10 supercell at one k-point, searched from several starting structures in PBEsol, corrected for its size, and set against HSE06's band edges", "program": "VASP 6.6.1, with our DFT code for the band edges and the permittivity, and pydefect 0.10.1 for the correction", "known_error": "This sort of defect wasn't checked systematically, but donors' levels deeper than 0.1 eV were 0.4 eV from measured ones on average, and anion vacancies' 0.6 eV, and localised holes were up to 0.8 eV too deep; formation energies were 0.5 eV off for Schottky and Frenkel pairs, nearly all in halides, and a like calculation of neutral oxygen vacancies was 0.8 eV off."}, "notes": ["Charges from +1 to −1 were calculated, in a supercell of 54 atoms whose images lie 12.1 Å apart. There, at one mean-value k-point, away from Γ, VASP relaxed ten defect structures with PBEsol, and then, with r²SCAN+rVV10, the best at each charge that the defect held. A relaxation stops, often at its first step in the second functional, once it is predicted to gain under 4 meV more in the first or 8 meV in the second, and that gain is counted. One that runs out of steps may have up to 50 meV left. The size correction (after Kumagai and Oba) uses a static permittivity of 13.4 to 14.4 by axis.", "Only the nearest neighbours are listed, so longer bonds may be left out.", "The remaining notes are on the crystal's structure and ground state.", "Without spin–orbit coupling, a narrow gap in r²SCAN+rVV10 of a compound of Sb, Te, Hg or Tl can be too wide as well as too narrow.", "With spin–orbit coupling a gap in r²SCAN+rVV10 is usually too narrow, so it needn't be nearer the real one than the gap without."], "caution": "Some of these results are doubtful; see the notes after them.", "structure": {"cell": {"a": 4.467, "b": 20.16, "c": 14.149}, "sites": [["Ba", "4a", 0, 0.1215, 0], ["Ba", "4a", 0, 0.1268, 0.3612], ["Y", "4a", 0, 0.204, 0.6625], ["Ga", "4a", 0, 0.4405, 0.2609], ["Te", "4a", 0, 0.0439, 0.653], ["Te", "4a", 0, 0.2969, 0.0175], ["Te", "4a", 0, 0.3126, 0.3168], ["Te", "4a", 0, 0.3518, 0.6795], ["Te", "4a", 0, 0.4984, 0.9207]], "relaxed_in": "r²SCAN+rVV10", "starting_structure": "a measured one from the Crystallography Open Database"}, "values": {"host_band_gap_eV": 1.08, "stable_charges": [0, -1], "further_charges_may_be_stable": true, "transition_levels": [{"charges": "0/-1", "above_valence_band_eV": 0.13, "below_conduction_band_eV": 0.95}], "formation_energy_with_fermi_level_at_valence_band_top_eV": {"+1": 2.03, "0": 1.48, "-1": 1.61}, "formation_energy_with_fermi_level_in_mid_gap_eV": 1.07, "growth_for_these_energies": {"favours_the_defect": "most", "chemical_potentials_from_elements_at_0_K_eV": {"Ba": -4.16, "Y": -4.26}, "in_equilibrium_with": ["solid BaTe from the Materials Project", "solid BaGa₂Te₄ (structure by analogy)", "solid BaTe₂ from the Materials Project"]}, "opposite_growth": {"chemical_potentials_from_elements_at_0_K_eV": {"Ba": -3.59, "Y": -3.4}, "in_equilibrium_with": ["solid BaY₂Te₄ from the Materials Project", "solid GaTe from the Materials Project"], "adds_to_formation_energy_eV": 0.29}, "unpaired_electrons": {"0": 1, "-1": 0}}, "ground_state": {"method": "r²SCAN+rVV10", "program": "our DFT code", "energy_above_hull_meV_per_atom": 0, "magnetic_order": "none"}, "notes_on_the_results": {"notes": ["Aligned by the mean electrostatic potential, HSE06's valence-band top lies 0.23 eV below r²SCAN+rVV10's, and its conduction-band bottom 0.17 eV above r²SCAN+rVV10's, whose gap is 0.68 eV with the supercell's settings. These values leave out spin–orbit coupling, which narrows the ground state's gap by 0.23 eV. Unless it is said below, a deep level stays put while those edges move, so its depth changes by that edge's shift.", "At the level (0/−1) the hole is localised on a single Te (one with 5 Ba neighbours), though it is at the point of spreading. Its energy is taken from the orbital that it empties, in the distorted cell with that orbital filled, since r²SCAN would spread it out, and moves with the valence-band top from r²SCAN to HSE06. In our tests holes that spread this far over their neighbours came out 0.2 to 0.3 eV too deep in a cell of the usual size. So this acceptor may really be shallow. It isn't known whether the defect can turn positive, since no starting structure put a second hole into the first one's distortion.", "At a charge of −1, it has 6 Te at 3.29 to 3.49 Å and 2 Ga at 3.95 Å, where Y had 6 Te at 2.99 to 3.23 Å and 2 Ga at 3.93 Å. At a charge of 0 the defect has the localised hole. 37% of its orbital is on one Te, with 19% in all on two more Te, up to 4.5 Å away. The first Te's 5 bonds to Ba, of 3.32 to 3.39 Å, lengthen by between 0.07 and 0.11 Å.", "At a charge of +1 it or the atoms near it can rearrange, but the best such structure that was found misses being stable by 0.55 eV where it comes nearest: it has 6 Te at 3.27 to 3.41 Å and 2 Ga at 3.57 to 3.72 Å, where Y had 6 Te at 2.99 to 3.23 Å, and lies 0.8 Å off the site, and 2 Te atoms have moved 0.9 to 1.0 Å off their sites, and two Te have formed a bond of 2.87 Å.", "These further numbers aren't settled. The distortion that traps the hole costs 0.29 eV, so that its light would peak at 0.66 eV."]}, "run_times": {"this_property": ["Our DFT code, r²SCAN single point (18 atoms, 20 k-points): 29 s on 4 vCPUs (AMD EPYC).", "Our DFT code, r²SCAN single point (18 atoms, 81 k-points): 22 s on 16 vCPUs (AMD EPYC).", "Our DFT code, r²SCAN single point with band energies, 2 runs (18 atoms, 40 k-points): 23 s (bands at 16 k-points) and 54 s (bands at 66 k-points) on 16 vCPUs (AMD EPYC).", "Our DFT code, r²SCAN single point with band energies (18 atoms, 40 k-points, bands at 4 k-points): 37 s on 4 vCPUs (AMD EPYC 9R45).", "Our DFT code, HSE06 single point with band energies (18 atoms, 24 k-points, bands at 1 k-point): 4.0 min on 32 vCPUs (AMD EPYC).", "Our DFT code, r²SCAN DFPT Γ-point phonons, permittivity and Born charges with their ground state (18 atoms, 81 k-points, further k-points of its own for the field's response): 16 s on one H100 GPU.", "pydefect, finite-size charge corrections, 16 runs: 2 to 4 s each on 4 vCPUs (AMD EPYC), summing to 45 s.", "Its runs, timed or not, include those on the perfect crystal, and any on an element, but not those behind its hull of competing phases."]}}